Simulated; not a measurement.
{"material": "amorphous Hf₀.₈Zr₀.₂O₁.₄₅N₀.₃₆ on Si", "family": "amorphous insulators on silicon, germanium and other cubic channels", "design": {"channel": "Si", "host": "Hf", "guest": "Zr", "share": 0.2, "nitrogen": 0.2}, "what": "one periodic stack of amorphous Hf₀.₈Zr₀.₂O₁.₄₅N₀.₃₆ and Si(001), with two interfaces", "formula": "Hf32Zr8N18O69Si88", "method": "A stack is periodic, with two abrupt interfaces on Si(001), and has no native oxide, interlayer, hydrogen or fixed charge. The insulator has just enough extra anions to take the electrons of the faces' cut bonds. The insulator was melted and quenched between the faces by the learned potential PET-MAD, with every mass set to 25 u, under restraints that keep the channel whole, its back bonds free of anions, the anions apart and the film unpolarised. Then r²SCAN relaxed it for up to about eight steps at one k-point, with the channel's inner planes held, and lined up the two sides by the potentials at their atoms. The insulator's edges are medians over 6 cells of the glass alone, which PET-MAD quenched and r²SCAN relaxed. They are from PBE0 with 1/ε∞ of exact exchange, in one snapshot of PET-MAD's zero-point and 300 K vibrations. The channel's edges are HSE06's at r²SCAN's lattice, with the valence edge raised as spin–orbit coupling raises r²SCAN's. The code is our DFT code, but for the channel's lattice and spin–orbit shift and the glass's ε∞, which are VASP's.", "check_against_measurements": {"summary": "This method failed its check, against internal photoemission from one group on 12 channels and photoemission from seven groups on silicon. Between channels, a change in the insulator's conduction edge over the channel's valence edge was 0.68 eV off (root mean square), where 0.5 was allowed and predicting no change gives 0.70. A change of insulator was 0.69 eV off for electrons, against 0.64, and 0.87 for holes, against 0.92. Without silica, both were about twice as far off as predicting no change. Against internal photoemission, the conduction edges of insulators other than silica lay 0.5 eV too low on silicon, on average, and 0.5 eV too high on germanium. Barriers for holes were 0.7 eV too high on average, and Al₂O₃'s and HfO₂'s on silicon 0.9 to 2.3 eV too high. Nine of the alloy channels weren't compared, SiGe among them. The channel's gap, which the barrier for electrons subtracts, is unchecked, as are the density, the permittivity and the bonds.", "properties": {}}, "caveats": ["The potential feels no long-range field, and it sets where the ions near the interface end up, and so the interface's dipole. Melting eight pairs again in r²SCAN moved their mean barriers by up to 0.7 eV, and the standard errors leave that out.", "A stack has a gap if r²SCAN gives it over 0.3 eV at its one k-point. The others are averaged in, and the mean is unsound if they are the majority.", "By our own rule, a cell is partly crystallised if its cations' strongest Bragg peak is over half a perfect crystal's. Glassy ones have 0.15 to 0.4 of it, and some lie between.", "The hybrid's gaps of these glasses can miss those of real films by about 2 eV either way. Silica's is 9.9 eV against a measured 8.9 (Afanas'ev and Stesmans, 2000)."], "against_photoemission": "This very pair wasn't compared. In the check's HfO₂ on Si, the insulator's conduction edge over the channel's valence edge is 0.65 eV below the median of 3 series of measurements (whose values span 0.1 eV), and the barrier for holes is 1.12 eV above the median of 6 series of measurements (whose values span 0.6 eV). In the check's Hf₀.₉Si₀.₁O₂ on Si, the insulator's conduction edge over the channel's valence edge is 0.25 eV below one group's measured value, and the barrier for holes is 0.63 eV above one group's measured value. Nitrogen moves the valence edge, and this design may miss by another amount.", "this_stack": {"electron_barrier_ev": 0.906, "hole_barrier_ev": 2.61, "r2scan_gap_at_one_k_point_ev": 1.088}, "mean_of_all_stacks": {"electron_barrier_ev": 0.826, "hole_barrier_ev": 2.692, "percent_with_a_gap": 100.0}, "partly_crystallised": false, "strongest_bragg_peak_of_the_cations": 0.265, "mean_atom_of_the_channel_faces": {"bonds_to_insulator_anions": 2.0, "bonds_to_insulator_cations": 0.062, "bonds_along_the_face": 0.0, "share_with_under_four_bonds": 0.0}, "largest_force_left_ev_angstrom": 0.106, "quench_ps": 13.8, "structure_from_learned_potential": {"lattice_angstrom": [[10.88, 0.0, 0.0], [0.0, 10.88, 0.0], [0.0, 0.0, 29.563]], "sites_fractional": [["Si", 0.0276, 0.0191, 0.4626], ["Si", 0.2228, 0.2341, 0.4621], ["Si", 0.9688, 0.4509, 0.4654], ["Si", 0.267, 0.7689, 0.4701], ["Si", 0.4657, 0.984, 0.4683], ["Si", 0.7537, 0.264, 0.4451], ["Si", 0.5034, 0.5249, 0.4614], ["Si", 0.7233, 0.7225, 0.4651], ["Si", 0.1189, 0.3719, 0.4146], ["Si", 0.3697, 0.1241, 0.4178], ["Si", 0.1292, 0.8717, 0.4181], ["Si", 0.3663, 0.6339, 0.4162], ["Si", 0.6108, 0.3867, 0.4106], ["Si", 0.8805, 0.1175, 0.4123], ["Si", 0.6206, 0.8777, 0.4214], ["Si", 0.8738, 0.618, 0.4209], ["Si", 0.0002, 0.2477, 0.3668], ["Si", 0.2491, 0.9979, 0.3695], ["Si", 0.9984, 0.7471, 0.3723], ["Si", 0.2469, 0.5015, 0.3701], ["Si", 0.4933, 0.2474, 0.3689], ["Si", 0.7461, 0.9947, 0.37], ["Si", 0.5002, 0.753, 0.3705], ["Si", 0.7505, 0.5045, 0.3684], ["Si", 0.125, 0.125, 0.322], ["Si", 0.375, 0.375, 0.322], ["Si", 0.125, 0.625, 0.322], ["Si", 0.375, 0.875, 0.322], ["Si", 0.625, 0.125, 0.322], ["Si", 0.875, 0.375, 0.322], ["Si", 0.625, 0.625, 0.322], ["Si", 0.875, 0.875, 0.322], ["Si", 0.0, 0.0, 0.276], ["Si", 0.25, 0.25, 0.276], ["Si", 0.0, 0.5, 0.276], ["Si", 0.25, 0.75, 0.276], ["Si", 0.5, 0.0, 0.276], ["Si", 0.75, 0.25, 0.276], ["Si", 0.5, 0.5, 0.276], ["Si", 0.75, 0.75, 0.276], ["Si", 0.125, 0.375, 0.23], ["Si", 0.375, 0.125, 0.23], ["Si", 0.125, 0.875, 0.23], ["Si", 0.375, 0.625, 0.23], ["Si", 0.625, 0.375, 0.23], ["Si", 0.875, 0.125, 0.23], ["Si", 0.625, 0.875, 0.23], ["Si", 0.875, 0.625, 0.23], ["Si", 0.0, 0.25, 0.184], ["Si", 0.25, 0.0, 0.184], ["Si", 0.0, 0.75, 0.184], ["Si", 0.25, 0.5, 0.184], ["Si", 0.5, 0.25, 0.184], ["Si", 0.75, 0.0, 0.184], ["Si", 0.5, 0.75, 0.184], ["Si", 0.75, 0.5, 0.184], ["Si", 0.125, 0.125, 0.138], ["Si", 0.375, 0.375, 0.138], ["Si", 0.125, 0.625, 0.138], ["Si", 0.375, 0.875, 0.138], ["Si", 0.625, 0.125, 0.138], ["Si", 0.875, 0.375, 0.138], ["Si", 0.625, 0.625, 0.138], ["Si", 0.875, 0.875, 0.138], ["Si", 0.9993, 0.0026, 0.0943], ["Si", 0.2456, 0.2614, 0.0902], ["Si", 0.002, 0.492, 0.0909], ["Si", 0.26, 0.7467, 0.0914], ["Si", 0.5051, 0.9939, 0.0912], ["Si", 0.7513, 0.2503, 0.0895], ["Si", 0.4901, 0.5078, 0.0893], ["Si", 0.7484, 0.7474, 0.0937], ["Si", 0.1219, 0.3835, 0.0359], ["Si", 0.3825, 0.1338, 0.0514], ["Si", 0.1344, 0.8819, 0.053], ["Si", 0.3704, 0.633, 0.0347], ["Si", 0.6233, 0.386, 0.0469], ["Si", 0.8812, 0.1179, 0.0436], ["Si", 0.6279, 0.86, 0.0432], ["Si", 0.8726, 0.6203, 0.0499], ["Si", 0.0271, 0.2117, 0.9941], ["Si", 0.2491, 0.0188, 0.008], ["Si", 0.0048, 0.7537, 0.0136], ["Si", 0.1926, 0.5639, 0.9878], ["Si", 0.5083, 0.2514, 0.003], ["Si", 0.793, 0.9492, 0.0036], ["Si", 0.5326, 0.7266, 0.9857], ["Si", 0.7383, 0.5168, 0.9997], ["O", 0.0724, 0.4385, 0.6889], ["N", 0.0803, 0.9386, 0.6749], ["O", 0.8816, 0.4181, 0.6376], ["O", 0.5721, 0.3665, 0.6552], ["Hf", 0.7039, 0.5223, 0.6455], ["O", 0.24, 0.5073, 0.9397], ["N", 0.2077, 0.6621, 0.6503], ["O", 0.5497, 0.6375, 0.6588], ["Hf", 0.0323, 0.3365, 0.8108], ["O", 0.1232, 0.1289, 0.4782], ["O", 0.4149, 0.0855, 0.7964], ["O", 0.5158, 0.8358, 0.5779], ["O", 0.9138, 0.8587, 0.9889], ["O", 0.0574, 0.2092, 0.5963], ["Hf", 0.8053, 0.3014, 0.9136], ["Zr", 0.1996, 0.3201, 0.717], ["Zr", 0.03, 0.0432, 0.745], ["Hf", 0.3796, 0.9694, 0.5617], ["Hf", 0.3721, 0.5579, 0.6541], ["Hf", 0.5407, 0.9557, 0.8213], ["Hf", 0.3715, 0.034, 0.7269], ["O", 0.8196, 0.8683, 0.6197], ["Hf", 0.7371, 0.546, 0.7762], ["O", 0.7872, 0.7594, 0.5141], ["Hf", 0.1853, 0.7159, 0.5804], ["O", 0.7983, 0.2824, 0.5643], ["O", 0.8007, 0.4409, 0.9589], ["N", 0.7035, 0.0382, 0.792], ["O", 0.3616, 0.5408, 0.8385], ["O", 0.2095, 0.956, 0.7548], ["O", 0.403, 0.3374, 0.7853], ["O", 0.3162, 0.1132, 0.5994], ["O", 0.8443, 0.6454, 0.6578], ["Hf", 0.6488, 0.9368, 0.6076], ["N", 0.6856, 0.8433, 0.8476], ["Hf", 0.1414, 0.1038, 0.6439], ["O", 0.8674, 0.6695, 0.8006], ["O", 0.3919, 0.3205, 0.8707], ["O", 0.7296, 0.9713, 0.9552], ["Hf", 0.1294, 0.07, 0.9011], ["O", 0.4114, 0.2886, 0.9629], ["O", 0.0253, 0.7015, 0.7102], ["Hf", 0.2996, 0.1969, 0.8268], ["O", 0.0818, 0.4996, 0.8466], ["O", 0.171, 0.2249, 0.7761], ["Hf", 0.9621, 0.3488, 0.5763], ["O", 0.6549, 0.5696, 0.8449], ["O", 0.6155, 0.3516, 0.8929], ["N", 0.7431, 0.149, 0.88], ["O", 0.8844, 0.3357, 0.8554], ["N", 0.8523, 0.9495, 0.7234], ["N", 0.187, 0.8921, 0.9026], ["Zr", 0.0429, 0.6124, 0.7901], ["Hf", 0.5274, 0.7836, 0.7056], ["O", 0.6331, 0.9199, 0.6753], ["Hf", 0.7743, 0.9732, 0.8926], ["O", 0.1424, 0.1076, 0.9781], ["O", 0.2277, 0.8865, 0.5811], ["O", 0.5195, 0.1628, 0.7078], ["Hf", 0.4318, 0.2263, 0.6403], ["Hf", 0.903, 0.3388, 0.7062], ["O", 0.5344, 0.5284, 0.7678], ["O", 0.3619, 0.6092, 0.5824], ["N", 0.0857, 0.6775, 0.9714], ["N", 0.363, 0.4241, 0.7037], ["Hf", 0.8869, 0.8625, 0.5529], ["O", 0.1707, 0.4614, 0.7706], ["O", 0.0187, 0.4365, 0.5173], ["O", 0.3449, 0.9495, 0.9749], ["Hf", 0.2127, 0.7935, 0.7041], ["O", 0.7624, 0.2183, 0.7166], ["Hf", 0.5072, 0.2044, 0.9125], ["N", 0.6012, 0.635, 0.4834], ["Hf", 0.7706, 0.207, 0.814], ["Hf", 0.1849, 0.8677, 0.8234], ["O", 0.1133, 0.4943, 0.592], ["Hf", 0.5292, 0.4237, 0.8354], ["Zr", 0.809, 0.8478, 0.7856], ["O", 0.9895, 0.9512, 0.5097], ["O", 0.2639, 0.3045, 0.509], ["Zr", 0.3424, 0.54, 0.7669], ["N", 0.3716, 0.8894, 0.685], ["O", 0.6564, 0.5597, 0.5811], ["O", 0.375, 0.6684, 0.7167], ["O", 0.9599, 0.9675, 0.8985], ["N", 0.3612, 0.8816, 0.4942], ["O", 0.205, 0.713, 0.7744], ["N", 0.752, 0.0014, 0.5549], ["Hf", 0.669, 0.6997, 0.8929], ["O", 0.3513, 0.3777, 0.608], ["O", 0.5297, 0.021, 0.8873], ["Zr", 0.6727, 0.1596, 0.546], ["O", 0.0763, 0.7293, 0.8507], ["O", 0.1587, 0.0539, 0.8344], ["O", 0.646, 0.6208, 0.9749], ["O", 0.497, 0.0592, 0.5171], ["O", 0.6134, 0.1882, 0.9695], ["O", 0.8489, 0.3613, 0.4683], ["Zr", 0.2751, 0.4423, 0.5517], ["Hf", 0.9201, 0.8343, 0.6755], ["N", 0.9205, 0.4445, 0.7674], ["N", 0.5108, 0.7692, 0.9303], ["O", 0.4362, 0.4953, 0.5126], ["O", 0.321, 0.1065, 0.896], ["O", 0.6695, 0.1924, 0.4812], ["N", 0.0356, 0.1966, 0.6963], ["O", 0.6892, 0.726, 0.7476], ["O", 0.9649, 0.227, 0.9437], ["O", 0.7179, 0.4648, 0.7126], ["O", 0.9403, 0.1771, 0.7878], ["Hf", 0.2396, 0.4496, 0.8781], ["O", 0.0055, 0.7374, 0.5908], ["Hf", 0.0256, 0.5774, 0.6504], ["Hf", 0.5538, 0.354, 0.729], ["Hf", 0.3823, 0.9087, 0.9105], ["O", 0.3738, 0.8634, 0.8397], ["O", 0.8399, 0.7418, 0.9097], ["O", 0.2103, 0.6821, 0.5121], ["Zr", 0.5321, 0.647, 0.5491], ["Hf", 0.0239, 0.7833, 0.9121], ["O", 0.5612, 0.1082, 0.6063], ["Hf", 0.6862, 0.0539, 0.7232], ["N", 0.6566, 0.3439, 0.7926], ["N", 0.2872, 0.1685, 0.6842], ["O", 0.5244, 0.9208, 0.7529], ["O", 0.154, 0.2811, 0.8664], ["O", 0.9917, 0.8971, 0.7942]]}, "structure_after_r2scan": {"lattice_angstrom": [[10.88, 0.0, 0.0], [0.0, 10.88, 0.0], [0.0, 0.0, 29.563]], "sites_fractional": [["Si", 0.0284, 0.0208, 0.4605], ["Si", 0.2249, 0.2333, 0.4597], ["Si", 0.9728, 0.451, 0.4629], ["Si", 0.2689, 0.7705, 0.4678], ["Si", 0.4686, 0.9839, 0.4657], ["Si", 0.7574, 0.2652, 0.444], ["Si", 0.5058, 0.5255, 0.4591], ["Si", 0.7253, 0.7226, 0.4636], ["Si", 0.1218, 0.3722, 0.413], ["Si", 0.3725, 0.1243, 0.4165], ["Si", 0.1295, 0.8722, 0.4173], ["Si", 0.3681, 0.6342, 0.415], ["Si", 0.613, 0.3858, 0.4099], ["Si", 0.8812, 0.118, 0.4115], ["Si", 0.6237, 0.8779, 0.4207], ["Si", 0.8763, 0.6186, 0.4204], ["Si", 0.0007, 0.2476, 0.3661], ["Si", 0.2499, 0.9985, 0.3688], ["Si", 0.999, 0.7478, 0.3714], ["Si", 0.2485, 0.5022, 0.3689], ["Si", 0.4948, 0.2481, 0.368], ["Si", 0.747, 0.9956, 0.3692], ["Si", 0.502, 0.7536, 0.3697], ["Si", 0.7518, 0.5049, 0.368], ["Si", 0.125, 0.125, 0.322], ["Si", 0.375, 0.375, 0.322], ["Si", 0.125, 0.625, 0.322], ["Si", 0.375, 0.875, 0.322], ["Si", 0.625, 0.125, 0.322], ["Si", 0.875, 0.375, 0.322], ["Si", 0.625, 0.625, 0.322], ["Si", 0.875, 0.875, 0.322], ["Si", 0.0, 0.0, 0.276], ["Si", 0.25, 0.25, 0.276], ["Si", 0.0, 0.5, 0.276], ["Si", 0.25, 0.75, 0.276], ["Si", 0.5, 0.0, 0.276], ["Si", 0.75, 0.25, 0.276], ["Si", 0.5, 0.5, 0.276], ["Si", 0.75, 0.75, 0.276], ["Si", 0.125, 0.375, 0.23], ["Si", 0.375, 0.125, 0.23], ["Si", 0.125, 0.875, 0.23], ["Si", 0.375, 0.625, 0.23], ["Si", 0.625, 0.375, 0.23], ["Si", 0.875, 0.125, 0.23], ["Si", 0.625, 0.875, 0.23], ["Si", 0.875, 0.625, 0.23], ["Si", 0.0, 0.25, 0.184], ["Si", 0.25, 0.0, 0.184], ["Si", 0.0, 0.75, 0.184], ["Si", 0.25, 0.5, 0.184], ["Si", 0.5, 0.25, 0.184], ["Si", 0.75, 0.0, 0.184], ["Si", 0.5, 0.75, 0.184], ["Si", 0.75, 0.5, 0.184], ["Si", 0.125, 0.125, 0.138], ["Si", 0.375, 0.375, 0.138], ["Si", 0.125, 0.625, 0.138], ["Si", 0.375, 0.875, 0.138], ["Si", 0.625, 0.125, 0.138], ["Si", 0.875, 0.375, 0.138], ["Si", 0.625, 0.625, 0.138], ["Si", 0.875, 0.875, 0.138], ["Si", 0.0005, 0.0018, 0.0942], ["Si", 0.2469, 0.2605, 0.0899], ["Si", 0.0023, 0.4908, 0.0905], ["Si", 0.2609, 0.7465, 0.0911], ["Si", 0.5059, 0.993, 0.0913], ["Si", 0.7519, 0.2498, 0.0895], ["Si", 0.491, 0.5071, 0.089], ["Si", 0.7491, 0.7453, 0.0932], ["Si", 0.1231, 0.3826, 0.0346], ["Si", 0.3838, 0.1328, 0.0512], ["Si", 0.1349, 0.8808, 0.0527], ["Si", 0.3714, 0.6327, 0.0333], ["Si", 0.6243, 0.3849, 0.0463], ["Si", 0.882, 0.1181, 0.0432], ["Si", 0.628, 0.8594, 0.0428], ["Si", 0.873, 0.6175, 0.0488], ["Si", 0.0294, 0.2098, 0.9937], ["Si", 0.2507, 0.0174, 0.008], ["Si", 0.0048, 0.7531, 0.0133], ["Si", 0.1944, 0.5624, 0.9867], ["Si", 0.5067, 0.2521, 0.0027], ["Si", 0.7936, 0.9495, 0.0043], ["Si", 0.5359, 0.7255, 0.9847], ["Si", 0.739, 0.5138, 0.9981], ["O", 0.078, 0.435, 0.6849], ["N", 0.0823, 0.9372, 0.6733], ["O", 0.885, 0.4164, 0.6346], ["O", 0.577, 0.3658, 0.6518], ["Hf", 0.7076, 0.5192, 0.6426], ["O", 0.2397, 0.5117, 0.937], ["N", 0.2121, 0.6623, 0.6479], ["O", 0.5539, 0.6365, 0.6568], ["Hf", 0.0301, 0.3363, 0.8096], ["O", 0.1232, 0.1307, 0.4763], ["O", 0.4167, 0.0885, 0.7953], ["O", 0.5202, 0.8354, 0.5752], ["O", 0.9118, 0.8574, 0.9891], ["O", 0.0638, 0.2106, 0.5946], ["Hf", 0.8103, 0.294, 0.912], ["Zr", 0.2037, 0.3197, 0.7154], ["Zr", 0.0291, 0.0408, 0.7421], ["Hf", 0.3845, 0.9696, 0.5588], ["Hf", 0.3772, 0.5575, 0.6515], ["Hf", 0.5421, 0.9563, 0.8201], ["Hf", 0.3735, 0.0334, 0.7258], ["O", 0.8198, 0.8675, 0.6179], ["Hf", 0.7416, 0.5424, 0.7737], ["O", 0.7881, 0.7596, 0.513], ["Hf", 0.1883, 0.7175, 0.578], ["O", 0.8065, 0.2802, 0.561], ["O", 0.7966, 0.4364, 0.9562], ["N", 0.7007, 0.0385, 0.7873], ["O", 0.3647, 0.5419, 0.8362], ["O", 0.2113, 0.9586, 0.7529], ["O", 0.4028, 0.3397, 0.7839], ["O", 0.3208, 0.114, 0.5972], ["O", 0.8495, 0.6427, 0.6547], ["Hf", 0.6502, 0.9368, 0.6062], ["N", 0.6875, 0.8432, 0.8458], ["Hf", 0.1463, 0.1018, 0.6412], ["O", 0.8709, 0.6677, 0.7976], ["O", 0.3913, 0.3227, 0.8693], ["O", 0.7297, 0.9739, 0.9558], ["Hf", 0.1302, 0.068, 0.901], ["O", 0.4081, 0.2932, 0.9632], ["O", 0.0297, 0.7004, 0.7079], ["Hf", 0.2991, 0.1974, 0.8255], ["O", 0.0863, 0.5011, 0.8424], ["O", 0.1725, 0.2287, 0.7749], ["Hf", 0.9672, 0.3488, 0.5738], ["O", 0.6566, 0.5655, 0.8432], ["O", 0.6191, 0.333, 0.8873], ["N", 0.7644, 0.1374, 0.8777], ["O", 0.8846, 0.3379, 0.8537], ["N", 0.856, 0.9469, 0.7211], ["N", 0.1906, 0.8901, 0.9], ["Zr", 0.048, 0.6144, 0.7872], ["Hf", 0.5295, 0.7823, 0.7045], ["O", 0.6336, 0.9183, 0.6739], ["Hf", 0.7824, 0.9637, 0.8944], ["O", 0.1446, 0.1054, 0.978], ["O", 0.2328, 0.8874, 0.5787], ["O", 0.5222, 0.1621, 0.706], ["Hf", 0.4325, 0.2262, 0.6379], ["Hf", 0.9077, 0.3373, 0.7023], ["O", 0.5389, 0.5273, 0.7654], ["O", 0.365, 0.6092, 0.5801], ["N", 0.087, 0.6773, 0.9709], ["N", 0.3706, 0.4215, 0.7009], ["Hf", 0.8885, 0.8636, 0.551], ["O", 0.1757, 0.4663, 0.7659], ["O", 0.026, 0.4361, 0.5147], ["O", 0.3435, 0.9525, 0.9724], ["Hf", 0.2157, 0.7935, 0.7021], ["O", 0.7687, 0.2147, 0.7084], ["Hf", 0.4968, 0.2043, 0.9126], ["N", 0.6023, 0.6358, 0.4812], ["Hf", 0.7716, 0.2014, 0.8127], ["Hf", 0.1872, 0.8694, 0.8227], ["O", 0.1174, 0.4967, 0.5892], ["Hf", 0.5333, 0.4194, 0.8329], ["Zr", 0.8106, 0.8459, 0.7836], ["O", 0.9899, 0.9523, 0.5076], ["O", 0.2684, 0.3035, 0.5066], ["Zr", 0.3481, 0.5396, 0.7653], ["N", 0.3737, 0.8904, 0.683], ["O", 0.6586, 0.5571, 0.5788], ["O", 0.3765, 0.6667, 0.7139], ["O", 0.9669, 0.9622, 0.9008], ["N", 0.3634, 0.8835, 0.4915], ["O", 0.2078, 0.7175, 0.7725], ["N", 0.7554, 0.0028, 0.554], ["Hf", 0.6713, 0.6976, 0.8906], ["O", 0.3549, 0.3773, 0.6052], ["O", 0.5305, 0.0243, 0.8858], ["Zr", 0.6752, 0.1614, 0.5446], ["O", 0.0786, 0.7289, 0.8487], ["O", 0.1577, 0.0555, 0.8339], ["O", 0.6478, 0.6188, 0.9731], ["O", 0.501, 0.0585, 0.5143], ["O", 0.6074, 0.1862, 0.9678], ["O", 0.8518, 0.3628, 0.4673], ["Zr", 0.2771, 0.4423, 0.5487], ["Hf", 0.9224, 0.8308, 0.6727], ["N", 0.9253, 0.4437, 0.7636], ["N", 0.5151, 0.7691, 0.9289], ["O", 0.439, 0.4944, 0.51], ["O", 0.3198, 0.1092, 0.8953], ["O", 0.6743, 0.1916, 0.48], ["N", 0.0424, 0.1955, 0.6945], ["O", 0.6927, 0.7252, 0.7453], ["O", 0.9712, 0.2244, 0.9422], ["O", 0.7211, 0.4637, 0.7101], ["O", 0.9387, 0.1784, 0.7844], ["Hf", 0.2419, 0.4522, 0.876], ["O", 0.0098, 0.7415, 0.5896], ["Hf", 0.0317, 0.5766, 0.6479], ["Hf", 0.557, 0.3542, 0.7253], ["Hf", 0.3862, 0.9079, 0.9092], ["O", 0.3764, 0.865, 0.8384], ["O", 0.8408, 0.7462, 0.9076], ["O", 0.2135, 0.6837, 0.51], ["Zr", 0.5345, 0.6463, 0.5469], ["Hf", 0.0302, 0.7796, 0.9109], ["O", 0.5638, 0.1058, 0.6045], ["Hf", 0.6907, 0.0556, 0.7193], ["N", 0.6596, 0.3399, 0.7889], ["N", 0.2904, 0.1676, 0.6818], ["O", 0.5168, 0.9121, 0.7532], ["O", 0.1548, 0.2857, 0.864], ["O", 0.9928, 0.8979, 0.7929]]}, "definitions": "The barrier for holes is the channel's valence edge less the insulator's, and that for electrons is the insulator's conduction edge less the channel's. By our own rule, the glass's valence edge passes over one filled level for every 20 anions, which in oxides usually puts it 0.2 to 0.7 eV under the highest, and with nitrogen can put it further. Its conduction edge passes over up to as many empty levels that are spread over fewer than ten atoms.", "run_times": ["r²SCAN and HSE06 on the channel's crystal in our DFT code (8 atoms): 26 s on 16 vCPUs (Intel Xeon).", "melt, quench and vibrations of the glass with PET-MAD, 6 runs (99 atoms): 2,174 to 2,354 s each on 4 vCPUs (AMD EPYC).", "r²SCAN relaxation of the glass in our DFT code, 6 runs (99 atoms): 204 to 895 s each on 16 vCPUs (AMD EPYC, Intel Xeon).", "levels of the glass in our DFT code, once with HSE06 and twice with dielectric-dependent PBE0, 6 runs (99 atoms): 381 to 1,133 s each on 16 vCPUs (AMD EPYC, Intel Xeon).", "melt and quench of the insulator on the channel with PET-MAD, 10 runs (215 atoms): 589 to 1,355 s each on 16 vCPUs (AMD EPYC, Intel Xeon).", "r²SCAN relaxation of the stack in our DFT code, 10 runs (215 atoms): 275 to 471 s each on 16 vCPUs (Intel Xeon)."]}